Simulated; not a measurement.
{"formula": "Li4MnSbO6", "space_group": "C2", "property": "electric field gradients and quadrupole couplings", "method": {"name": "r²SCAN+U (U = 1.7 eV on Mn)", "program": "dft", "known_error": "In our tests on 74 crystals, none a known magnet or with a U, 83 quadrupole couplings lay typically 10% from the measured ones, but small ones can be far off, and in four salts with nearly degenerate d orbitals Fe's Mössbauer splittings were mostly 1.6 to 3 times too large."}, "notes": ["The gradients are for atoms at rest. Vzz is the tensor's principal value of largest size. A coupling is the size of eQVzz/h, for the isotope's tabulated quadrupole moment Q (Stone, IAEA, INDC(NDS)-0833, 2021). A site's number counts its element's sites in the structure's order.", "Spin–orbit coupling is left out, which can move the gradients at and beside Sb. In our tests it moved some heavy elements' by next to nothing, and Bi's in Bi₂Se₃ by over half.", "The gradients are those of the magnetic state, whose order, uneven filling of the orbitals or slight distortion can give a site a gradient or an asymmetry that the structure's symmetry forbids. Where it makes a site's atoms differ, the largest is given. An NQR line leaves out the hyperfine field of that order, which would split it.", "The remaining notes are on the crystal's structure and ground state.", "In our tests on oxides, the gap in r²SCAN with a U missed measured ones by 0.5 eV on average, and was about as often too wide as too narrow.", "r²SCAN+U can choose the wrong magnetic order, or give one to a crystal that really has none."], "caution": "Some of these results are doubtful; see the notes after them.", "structure": {"cell": {"a": 5.094, "b": 9.048, "c": 5.096, "beta": 108.11}, "sites": [["Li", "2a", 0, 0, 0], ["Li", "2a", 0, 0.3141, 0], ["Li", "2a", 0, 0.6567, 0], ["Li", "2b", 0, 0.1589, 0.5], ["Mn", "2b", 0, 0.8276, 0.5], ["Sb", "2b", 0, 0.4952, 0.5], ["O", "4c", 0.2295, 0.6516, 0.7359], ["O", "4c", 0.237, 0.4841, 0.2608], ["O", "4c", 0.2446, 0.8362, 0.2804]], "relaxed_in": "r²SCAN+U (U = 1.7 eV on Mn)", "starting_structure": "a calculated one from the Open Quantum Materials Database"}, "values": {"sites": {"Li1": {"Vzz_1e21_V_per_m2": 0.041, "asymmetry": 0.95, "isotope": "7Li", "quadrupole_coupling_size_MHz": 0.04, "highest_NQR_line_MHz": 0.023}, "Li2": {"Vzz_1e21_V_per_m2": 0.084, "asymmetry": 0.53, "isotope": "7Li", "quadrupole_coupling_size_MHz": 0.081, "highest_NQR_line_MHz": 0.042}, "Li3": {"Vzz_1e21_V_per_m2": -0.15, "asymmetry": 0.29, "isotope": "7Li", "quadrupole_coupling_size_MHz": 0.145, "highest_NQR_line_MHz": 0.074}, "Li4": {"Vzz_1e21_V_per_m2": -0.072, "asymmetry": 0.18, "isotope": "7Li", "quadrupole_coupling_size_MHz": 0.07, "highest_NQR_line_MHz": 0.035}, "Mn": {"Vzz_1e21_V_per_m2": 6.94, "asymmetry": 0.01, "isotope": "55Mn", "quadrupole_coupling_size_MHz": 55.4, "highest_NQR_line_MHz": 16.6}, "Sb": {"Vzz_1e21_V_per_m2": -5.93, "asymmetry": 0.13, "Vzz_axis": "towards a neighbouring O", "isotope": "121Sb", "quadrupole_coupling_size_MHz": 77.8, "highest_NQR_line_MHz": 23.3}, "O1": {"Vzz_1e21_V_per_m2": 7.0, "asymmetry": 0.61, "isotope": "17O", "quadrupole_coupling_size_MHz": 4.33, "highest_NQR_line_MHz": 1.22}, "O2": {"Vzz_1e21_V_per_m2": 6.72, "asymmetry": 0.55, "isotope": "17O", "quadrupole_coupling_size_MHz": 4.16, "highest_NQR_line_MHz": 1.19}, "O3": {"Vzz_1e21_V_per_m2": -6.64, "asymmetry": 0.66, "isotope": "17O", "quadrupole_coupling_size_MHz": 4.11, "highest_NQR_line_MHz": 1.15}}}, "ground_state": {"method": "r²SCAN+U", "program": "dft", "energy_above_hull_meV_per_atom": 8, "magnetic_order": "antiferromagnetic"}, "notes_on_the_results": {"notes": ["By Löwdin's projections, Sb's p orbital along the axis of Vzz holds 0.62 electrons, and the two across it 0.62 each on average. These counts move charge from anions to cations, so they compare only between sites with like neighbours, and to about 0.03 electron. In our tests an imbalance of under 0.2 electron followed the gradient poorly.", "Where the asymmetry is near 1, Vzz's sign and axis say little.", "The remaining notes are on the crystal's structure and ground state.", "The electrons with a U may settle in several states, and this is the lowest that a search found in this cell."]}, "run_times": {"this_property": ["r²SCAN+U single point with electric field gradients (24 atoms, 180 k-points, spin-polarised): 1.8 min on 16 vCPUs (Intel Xeon).", "r²SCAN+U single point (24 atoms, 180 k-points, spin-polarised): 1.7 min on 16 vCPUs (Intel Xeon).", "Together these used 55 vCPU-minutes."]}}